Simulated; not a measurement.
{"formula": "P2Se5", "space_group": "P2_1/c", "property": "relaxed structure and ground state", "method": {"name": "AM05", "program": "VASP 6.6.1", "in_general": "The crystal is relaxed with density functional theory in VASP, a plane-wave PAW code, using AM05, a GGA functional, with spin. DFT starts from a learned potential's guess (PET-MAD or PET-OMat) where that lies near the starting structure, and from the starting structure too where the guess goes far. A few collinear magnetic orders are tried wherever a moment survives, and the relaxation keeps the starting symmetry unless such an order lowers it. All this is at 0 K, for perfectly ordered crystals, without zero-point energy, spin–orbit coupling, a Hubbard U or long-range dispersion forces. VASP gives the energies, forces and stresses, and our own optimiser moves the atoms and the cell, with the stress corrected for the finite cutoff."}, "structure": {"cell": {"a": 7.074, "b": 22.32, "c": 6.012, "beta": 114.15}, "sites": [["P", "4e", 0.2137, 0.0524, 0.2958], ["P", "4e", 0.2158, 0.163, 0.6735], ["Se", "4e", 0.0646, 0.6845, 0.1686], ["Se", "4e", 0.0709, 0.6038, 0.4369], ["Se", "4e", 0.2169, 0.0618, 0.6711], ["Se", "4e", 0.5061, 0.6846, 0.9018], ["Se", "4e", 0.5043, 0.6045, 0.1692]], "relaxed_in": "AM05", "starting_structure": "a measured one from the Crystallography Open Database", "before_relaxation": {"space_group": "P2_1/c", "cell": {"a": 6.944, "b": 20.42, "c": 5.836, "beta": 114.15}, "sites": [["P", "4e", 0.2165, 0.0462, 0.2966], ["P", "4e", 0.2263, 0.1668, 0.6957], ["Se", "4e", 0.0584, 0.6918, 0.1571], ["Se", "4e", 0.0705, 0.6048, 0.4359], ["Se", "4e", 0.2267, 0.0569, 0.6822], ["Se", "4e", 0.495, 0.6908, 0.8925], ["Se", "4e", 0.4959, 0.6034, 0.1653]]}}, "values": {"volume_Å3_per_atom": 30.94, "density_g_per_cm3": 3.5, "formation_energy_eV_per_atom": -0.018, "band_gap_eV": 1.35, "least_direct_gap_eV": 1.38, "magnetic_order": "none"}, "measured": ["Measured at 295 K: a = 6.944 Å, b = 20.420 Å, c = 5.836 Å and β = 114.15° (Blachnik et al., Acta Crystallographica C, 1994; COD 2009739). The relaxed volume is 14.7% larger. In the measured cell, the relaxed fractional coordinates put every atom within 0.17 Å of its measured place."], "notes_on_the_results": {"notes": ["Relaxed P₂Se₅: space group P2_1/c, 28 atoms in the primitive cell, 30.94 Å³ per atom, 3.50 g/cm³", "Neighbours: P1 and P2 have 3 Se at 2.24 to 2.26 Å. Se1, Se2, Se4 and Se5 have 1 P at 2.24 to 2.25 Å and 1 Se at 2.41 Å (P–Se–Se 102 to 103°). Se3 has 2 P at 2.26 Å (96° apart).", "The strongest bonds, judged by their lengths, form separate P₂Se₅ groups, and the shortest contact between those is Se–Se at 3.59 Å.", "Formation energy: −0.018 eV per atom, from black P (space group Cmce; measured enthalpies usually start from red P or else from white P, which lies higher) and trigonal Se (space group P3_121).", "Magnetism: no moments survive from a start with parallel spins.", "Band gap (AM05): 1.35 eV, indirect, from a point near k = (0.18, 0.26, −0.44) to a point near k = (0.3, 0, 0). The least direct gap is 1.38 eV, at a point near k = (0.11, 0, −0.46). Here k is in the reciprocal axes of the conventional cell."]}, "run_times": {"this_calculation": ["VASP, AM05 single point (28 atoms, 9 k-points, spin-polarised, light settings): 16 min on 32 vCPUs (AMD EPYC).", "The learned potential PET-OMat, finite-difference Hessian to precondition DFT's relaxation, 3 runs (28 atoms): 10 to 14 s each on 4 vCPUs (AMD EPYC), summing to 37 s.", "VASP, AM05 relaxation, 3 runs (28 atoms): from 3.1 min (9 k-points, 3 steps) to 10 min (9 k-points, 9 steps) on 32 vCPUs (AMD EPYC), summing to 19 min.", "VASP, AM05 single point with band energies (28 atoms, 15 k-points, bands at 150 k-points): 6.6 min on 32 vCPUs (AMD EPYC).", "Together these used 22 vCPU-hours."]}}